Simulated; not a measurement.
{"property": "capture of carriers at a defect's level", "host": "Hf₀.₅Zr₀.₅O₂ in hafnia's polar orthorhombic form, with Hf and Zr in alternate (001) planes", "formula": "HfZrO4", "space_group": "Pc", "defect": "Ti on a site of Hf", "symbol": "Ti_Hf", "level": "(+1/0)", "series": ["Capture at the levels of Ti_Hf in Hf₀.₅Zr₀.₅O₂ in hafnia's polar orthorhombic form, with Hf and Zr in alternate (001) planes", "Capture at the (+1/0) level of Ti_Hf in Hf₀.₅Zr₀.₅O₂ in hafnia's polar orthorhombic form, with Hf and Zr in alternate (001) planes, alone and with a neighbouring defect", "Capture at the (+1/0) level of defects on a site of Hf in Hf₀.₅Zr₀.₅O₂ in hafnia's polar orthorhombic form, with Hf and Zr in alternate (001) planes", "Capture at the (+1/0) level of Ti on a cation's site, in several hosts"], "method": "Every value is calculated by DFT, and not measured, in our plane-wave PAW DFT code. Each is under its method's name: the screened hybrid HSE06; DD-r²SCAN, which is r²SCAN with a share of 1/ε∞ = 0.205 of unscreened exact exchange; the middle-range hybrid HISS; or plain r²SCAN, whose gap is too narrow. The cell has 144 sites, on r²SCAN's lattice, with one mean-value k-point and smooth cutoffs centred on 510 eV (HSE06 and HISS) and 540 eV (DD-r²SCAN and r²SCAN). Each charge's start came from a search of many sites, shapes and spins in r²SCAN and HSE06, on an earlier build. HSE06 relaxed those starts. To find two states that a downhill path joins, one charge's structure is then given the other charge and relaxed. Each method relaxed both states at those spins, and followed each along the line through the minima, with closed shells kept unpolarised. Lower electronic states were searched for at both minima's structures, and not at the other points. The points take a looser SCF tolerance than the default, which moved a test's energy by under 0.2 meV. Where the carrier leaves its orbital on the defect, the difference of the two curves is extended as a straight line. Levels have Kumagai and Oba's correction (Phys. Rev. B 89, 195205), and count from that method's own band edges. The ions beyond the cell are added, as a second vibration that a point charge displaces, to the relaxation energies, Huang–Rhys factors, light, barriers and cross-sections. Cross-sections follow Alkauskas, Yan and Van de Walle (Phys. Rev. B 90, 075202), on each method's anharmonic curves. All take HSE06's electron–phonon coupling with the bands within 26 meV of the edge, uncorrected for the cell's charge, and a point charge's Sommerfeld factor at HSE06's harmonic mean mass. That analysis is by our own code. There is no spin–orbit coupling, dispersion term, vibrational entropy or narrowing of the gap by vibrations.", "lab_check": {"result": "This kind missed most of the marks that were set before it was compared with measurements. Only its levels passed. The figures are HSE06's, mostly for Si, Ge and GaN, and no gate oxide or silicon nitride was checked.", "levels": "Passed in HSE06 and DD-r²SCAN, and missed in the other two. 55 of 57 were found, and missed by 0.13 eV on average (10% of the gap), and by up to 0.67. DD-r²SCAN's missed by 0.13, HISS's by 0.18 and r²SCAN's by 0.28. Differences within a host missed by 0.14 eV, which is 90% of their mean size, though those over 0.2 eV had the right sign in 93% of pairs. The only three in oxides (Ga₂O₃ and ZnO) were all about 0.4 eV too shallow (34 to 71% of their depth). HSE06's gaps of GaN and AlN are 8% too narrow, and the other hybrids' 5 to 16% too wide. Oxides' gaps may be further off.", "relaxation_energies": "Missed. 20 were too large by 0.17 eV on average (53% of the measured mean), as an offset and not a factor, and the other hybrids' were larger still. In GaN about 0.07 eV of that comes from how the measured ones are defined. Changes within a host were good to 28%, and those over 0.1 eV had the right sign in 96% of pairs. Ten phonon energies were 37% too low, largely as they leave out the ions beyond the cell.", "light": "Missed. All 16 energies were too low, by 0.45 eV on average (17%; DD-r²SCAN's missed by 12% and HISS's by 11%) and by up to 1.3 in ZnO, though changes over 0.2 eV within a host all had the right sign. Ten widths in GaN were within 11% on average, but their order was unreliable.", "cross_sections": "Missed badly. 30 of 44 got a value. The 16 that release under three times their relaxation energy were off by a median factor of 10, and by up to 10⁵. The other 14 were off by a median factor of about 6,000, and by up to 10¹⁰ or more, nearly all too low, as were all 7 at attractive centres.", "barriers": "Missed. The cross-sections' own had a value for only 11, which missed by 0.02 eV on average, or as much as their size. Of the 16 classical barriers on the curves, 8 were under 0.1 eV, and the rest were 0.12 to 2.3 eV. So a high barrier or a small cross-section here doesn't show that the real capture is slow."}, "known_error": "A random sample, of 69 levels of 25 defects, was repeated in HSE06 in a cell about twice as large, at one k-point. In gaps over 2 eV the levels moved by 0.3% of the gap on average, the relaxation energies by 1.5% of their mean and the barriers by 5% of theirs. In narrower gaps those were 1.3%, 7% and 27%, the last mostly in a few cases. Cross-sections typically moved under twofold, but at worst by over 10⁵ (in Ge). By the later, fuller set of those repeats, about one in nine distances between the minima, and one in seven Huang–Rhys factors, moved by 10% or more. Searching 26 crossings in all coordinates changed their barriers by about 20% of their mean, and lowered 5 by over 0.1 eV. In a small cell, VASP's HSE06 repeated 172 sums of the two relaxation energies to 0.3% of their mean in the wider gaps, and to 0.5% in the narrower. In one more it ended in another electronic state, and was 55% higher. A barrier that rests on an extended curve is rough. Searching 61 defects again, with three times the random moves, found a lower state at 7 of their 183 stable charges (4%).", "definitions": "Q is the mass-weighted distance along the straight line from the higher charge's minimum (x = 0) to the lower's (x = 1). A charge's relaxation energy is its energy at the other's structure above its own minimum. Its phonon energy is from the cell's curvature along Q about that minimum, and its Huang–Rhys factor counts the phonons in its relaxation. A barrier on the curves is the least classical energy at which the two states meet, with the carrier at its band's edge. Tunnelling or a crossing off the line can make a real activation energy far lower, and a repulsive centre's field adds to it. Marcus's is (released − λ)²/4λ, for the mean relaxation energy λ, where the two are within twofold. A capture is inverted if it releases more than the final charge's relaxation energy. Light's energies are vertical ones, between the level and that band's edge. They're given where they lie in the gap and both charges keep the carrier on the defect, and don't show that it glows. A width is at half height, for a Gaussian. It takes one vibration along the line for all those in the cell, and so is narrower than they would give wherever soft and stiff ones both take part. A cross-section is for direct capture by many phonons alone, into one final structure, and is the coefficient over √(3kT/m), with the density-of-states mass. It leaves out capture through excited or hydrogen-like states, other vibrations, Auger capture and light, so a real one can be far larger. The carrier is taken to be in its band, though many oxides trap holes by themselves. A host's atom between the sites, with an empty site beside it, has sometimes just swung aside by about 1 Å, with its bonds whole. A small v is a vacancy.", "notes_with_values_in_HSE06_unless_they_name_another_method": ["In this host HSE06 traps a hole with no defect, about 0.35 eV from its band's edge. So a defect binds one only by as much as its level is deeper than that.", "Some of these results are doubtful; see the notes after them."], "band_gap_eV": {"HSE06": 5.62, "DD-r²SCAN": 6.33, "HISS": 6.49, "r²SCAN": 4.47}, "level_above_valence_band_eV": {"HSE06": 0.55, "DD-r²SCAN": 0.93, "HISS": 1.02, "r²SCAN": -0.05}, "distance_between_the_minima_u½Å": {"HSE06": 3.02, "DD-r²SCAN": 3.12, "HISS": 3.26, "r²SCAN": 2.43}, "longest_move_of_an_atom_Å": {"HSE06": 0.24, "DD-r²SCAN": 0.21, "HISS": 0.22, "r²SCAN": 0.19}, "part_of_each_relaxation_energy_from_ions_beyond_the_cell_eV": 0.29, "states": [{"charge": 1, "net_spin_μB": 1, "structure_in_HSE06": "One Ti lies on a 7-fold site of Hf, with 7 O at 1.88 to 2.31 Å.", "relaxation_is_a_rough_one_from_an_extended_curve_in": "HSE06, DD-r²SCAN and r²SCAN", "relaxation_energy_eV": {"HSE06": 1.09, "DD-r²SCAN": 1.21, "HISS": 1.36, "r²SCAN": 0.92}, "phonon_energy_meV": {"HSE06": 30, "DD-r²SCAN": 30, "HISS": 30, "r²SCAN": 27}, "Huang_Rhys_factor": {"HSE06": 30.0, "DD-r²SCAN": 35.0, "HISS": 39.0, "r²SCAN": 27.0}}, {"charge": 0, "net_spin_μB": 0, "structure_in_HSE06": "One Ti lies on a 7-fold site of Hf, with 7 O at 1.85 to 2.54 Å.", "relaxation_energy_eV": {"HSE06": 1.51, "DD-r²SCAN": 1.4, "HISS": 1.48, "r²SCAN": 1.09}, "phonon_energy_meV": {"HSE06": 34, "DD-r²SCAN": 32, "HISS": 32, "r²SCAN": 34}, "Huang_Rhys_factor": {"HSE06": 39.0, "DD-r²SCAN": 38.0, "HISS": 41.0, "r²SCAN": 27.0}}], "electron_capture": {"reaction": "Ti_Hf(+1) + e⁻ → Ti_Hf(0)", "centre": "attractive", "energy_released_eV": {"HSE06": 5.07, "DD-r²SCAN": 5.4, "HISS": 5.48, "r²SCAN": 4.52}, "barrier_on_the_curves_eV": {"DD-r²SCAN": "over 2.5", "HISS": "over 2.5"}, "Marcus's_barrier_eV": {"HSE06": "over 2.5", "DD-r²SCAN": "over 2.5", "HISS": "over 2.5", "r²SCAN": "over 2.5"}, "emitted_light_eV": {"HSE06": 3.56, "DD-r²SCAN": 4.01, "HISS": 4.0, "r²SCAN": 3.42}, "its_width_at_0_K_eV": {"HSE06": 0.62, "DD-r²SCAN": 0.56, "HISS": 0.57, "r²SCAN": 0.57}, "doubts_on_the_cross_section": "In HSE06 the capture releases over three times its relaxation energy, where one vibration gives far too little, and other routes usually take over. An attractive centre often captures much faster through its hydrogen-like states.", "direct_multiphonon_cross_section_at_300_K_cm²": {"HSE06": "under 1e-24", "DD-r²SCAN": "under 1e-24", "HISS": "under 1e-24", "r²SCAN": "under 1e-24"}, "in_HSE06": {"coupling_eV_per_u½Å": 0.016, "coupling_taken_at": "Ti_Hf(+1)", "Sommerfeld_factor_at_300_K": 9.2}}, "hole_capture": {"reaction": "Ti_Hf(0) + h⁺ → Ti_Hf(+1)", "centre": "neutral", "energy_released_eV": {"HSE06": 0.55, "DD-r²SCAN": 0.93, "HISS": 1.02, "r²SCAN": -0.05}, "barrier_rests_on_an_extended_curve_in": "HSE06, DD-r²SCAN, HISS and r²SCAN", "barrier_on_the_curves_eV": {"HSE06": 0.09, "DD-r²SCAN": 0.02, "HISS": 0.03}, "Marcus's_barrier_eV": {"HSE06": 0.11, "DD-r²SCAN": 0.03, "HISS": 0.03, "r²SCAN": 0.28}, "absorbed_light_that_frees_the_carrier_eV": {"HSE06": 2.06, "DD-r²SCAN": 2.33, "HISS": 2.5, "r²SCAN": 1.04}, "doubts_on_the_cross_section": "A value over 1.7e-14 cm² passes what s-wave scattering allows at 300 K, so it only shows that the capture is very fast.", "direct_multiphonon_cross_section_at_300_K_cm²": {"HSE06": 2.9e-15, "DD-r²SCAN": 3.1e-14, "HISS": 2e-14, "r²SCAN": 1.2e-18}, "its_range_among_the_hybrids_in_decades": 1.0, "in_HSE06": {"coupling_eV_per_u½Å": 0.045, "coupling_taken_at": "Ti_Hf(+1)", "Sommerfeld_factor_at_300_K": 1.0, "coefficient_at_300_K_cm³_per_s": 2.1e-08, "cross_section_cm²": {"150 K": 1.6e-15, "450 K": 4.1e-15}, "its_activation_energy_near_300_K_eV": 0.03}}, "agreement_between_methods": {"the_level_lies": {"in the gap's lower half": "HSE06, DD-r²SCAN and HISS", "outside the gap": "r²SCAN"}, "the_lower_barrier_on_the_curves_is": {"the hole's": "HSE06, DD-r²SCAN, HISS and r²SCAN"}, "the_electron's_capture_is": {"inverted": "HSE06, DD-r²SCAN, HISS and r²SCAN"}, "the_hole's_capture_is": {"not inverted": "HSE06, DD-r²SCAN, HISS and r²SCAN"}, "range_of_λ_among_the_hybrids_as_percent_of_its_mean": 9}, "atoms_in_HSE06": {"orbital_that_takes_the_carrier": "By Löwdin's projections at x = 0.5 and one k-point, which can make like atoms differ, it has 49% on O6 (mostly p) and 27% on O1 (mostly p), and 3% on the half of the atoms that is furthest from the defect.", "bonds_and_near_distances_that_change_most_Å_from_+1_to_0": ["O1–O6 2.28 → 2.61", "O1–Hf1 2.525 → 2.237", "O7–Ti1 2.307 → 2.537", "O5–Ti1 2.101 → 2.237", "O2–Ti1 1.934 → 2.067", "Zr1–O6 2.287 → 2.156", "O6–Ti1 2.134 → 2.009"], "columns": "atom | place at x = 0, in Å from the defect's middle | move to x = 1, in Å | moments at x = 0 and 1, in μB | Bader charges likewise", "nearest_atoms": ["Ti1 | 0.00 0.00 0.00 | 0.07 0.22 -0.03 | -0.03 0.00 | 2.44 2.44", "O1 | -0.64 1.58 -0.81 | -0.22 0.06 0.06 | 0.35 0.00 | -1.09 -1.28", "O2 | -1.32 -0.86 1.12 | 0.00 0.03 -0.03 | 0.00 0.00 | -1.32 -1.36", "O3 | 0.97 -1.17 -1.30 | -0.03 0.02 0.01 | 0.00 0.00 | -1.34 -1.35", "O4 | 0.48 1.06 1.67 | 0.02 0.05 -0.04 | 0.00 0.00 | -1.32 -1.31", "O5 | 1.24 -1.23 1.17 | 0.03 0.01 0.03 | 0.00 0.00 | -1.35 -1.36", "O6 | 1.61 1.18 -0.77 | 0.09 -0.05 0.00 | 0.56 0.00 | -0.99 -1.33", "O7 | -1.62 -0.92 -1.36 | -0.07 -0.04 -0.07 | 0.00 0.00 | -1.35 -1.35", "Zr1 | 2.28 0.10 -2.67 | -0.01 0.03 0.08 | 0.01 0.00 | 2.74 2.74", "Hf1 | -2.69 2.83 -0.03 | 0.03 -0.05 -0.03 | 0.01 0.00 | 2.77 2.78", "O8 | 4.26 1.77 -0.84 | 0.08 0.02 0.01 | 0.03 0.00 | -1.37 -1.38"]}, "curves_in_HSE06": {"columns": "x | Q in u½Å | the cell's energy in eV above its own minimum, of Ti_Hf(+1) | of Ti_Hf(0). Brackets mark a point that the curve leaves out, as one charge's electrons are changing their state there or before it, and a dash one that wasn't obtained.", "points": ["-1.47 | -4.44 | 2.623 | (7.594)", "-1.11 | -3.36 | 1.422 | 5.567", "-0.76 | -2.29 | 0.620 | 3.812", "-0.39 | -1.19 | 0.159 | 2.380", "0.00 | 0.00 | 0.000 | 1.224", "0.25 | 0.76 | 0.058 | 0.691", "0.50 | 1.51 | 0.221 | 0.309", "0.75 | 2.27 | 0.462 | 0.078", "1.00 | 3.02 | (0.646) | 0.000", "1.34 | 4.04 | (0.773) | 0.147", "1.67 | 5.06 | (1.214) | 0.615", "2.00 | 6.05 | (1.994) | 1.423", "2.33 | 7.03 | (3.174) | 2.632"]}, "host_crystal": {"primitive_cell_Å": ["0.0000 5.0511 0.0000", "-0.0077 0.0000 5.0781", "5.2654 0.0000 -0.0080"], "supercell_matrix": [[-2, 1, -1], [1, -2, -1], [-1, -2, 1]], "nearest_image_Å": 12.5, "means_over_directions_in_r²SCAN": {"optical_permittivity": 4.88, "static_permittivity": 23.6, "mean_longitudinal_optical_phonon_meV": 83}, "masses_of_one_band_and_valley_in_HSE06": {"electron": {"density_of_states": 1.8, "harmonic_mean": 1.8}, "hole": {"density_of_states": 2.5, "harmonic_mean": 1.7}}}, "notes_on_the_results": {"notes_with_values_in_HSE06_unless_they_name_another_method": ["The search for starts, in HSE06 or r²SCAN, met a state well under its own lowest Ti_Hf(+1), at this charge or another, in which the host had rearranged further or another defect had formed. That state wasn't taken as a start.", "In HISS the carrier changes its orbital on the defect between the minima. The curves keep to one orbital, so barriers beyond that change are less sure.", "In r²SCAN the level lies outside the gap, so one of the two charges would give up its carrier to a band.", "With no defect, this host traps two holes in HSE06 as an O–O bond, and this level is little deeper than that, if at all. "]}, "run_times": ["HSE06 relaxation and search for lower electronic states in our DFT code, 3 runs (144 atoms): 27 to 33 s each on one H100.", "HSE06 in our DFT code: both charges' relaxations, the points of both curves, and the searches for lower electronic states (144 atoms): 242 s on one H100.", "HSE06 relaxation of the perfect supercell, and band edges in the primitive cell, in our DFT code (144 atoms): 24 s on one H200.", "HSE06 electron–phonon couplings with the band edges in our DFT code (144 atoms): 103 s on one H100.", "DD-r²SCAN in our DFT code: both charges' relaxations, the points of both curves, and the searches for lower electronic states (144 atoms): 315 s on one H100.", "DD-r²SCAN relaxation of the perfect supercell, and band edges in the primitive cell, in our DFT code (144 atoms): 24 s on one H200.", "HISS in our DFT code: both charges' relaxations, the points of both curves, and the searches for lower electronic states (144 atoms): 301 s on one H100.", "HISS relaxation of the perfect supercell, and band edges in the primitive cell, in our DFT code (144 atoms): 34 s on one H200.", "r²SCAN in our DFT code: both charges' relaxations, the points of both curves, and the searches for lower electronic states (144 atoms): 1,089 s on 32 vCPUs (AMD EPYC 9755).", "r²SCAN relaxation of the perfect supercell, and band edges in the primitive cell, in our DFT code (144 atoms): 17 s on 32 vCPUs (AMD EPYC)."]}